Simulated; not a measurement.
{"molecule": "OsO", "what": "How osmium monoxide ionises, takes up an electron and breaks into ions, in the gas", "formula": "OOs", "about": "Each species is calculated as one molecule in vacuum, in its lowest form found. Molecules are chosen to fill series, and some have never been made.", "series": ["The ions of MO, in the gas", "The ions of OsOₙ, in the gas", "The ions of OsOFₙ, in the gas", "The ions of OsOClₙ, in the gas", "Ions by the loss of O from MO, in the gas", "Ions by the loss of O from OsOₙ, in the gas", "Ions by the loss of O from OsOFₙ, in the gas", "Ions by the loss of O from OsOClₙ, in the gas"], "method": {"program": "PySCF 2.15.1, with density fitting. Our own code converges most of its orbitals, by direct minimisation, moves the atoms, and does some of its sums in a faster order.", "structures": "Relaxed in ωB97X-D3(BJ) and def2-TZVP (def2-SVP on C and H past 12 atoms), with core potentials beyond Kr, and with diffuse s and p functions for an anion. Differences of its forces gave the harmonic vibrations. Hirshfeld's charges and spins rest on spherical, spin-restricted Hartree–Fock atoms in their ground configurations, with fractional fillings.", "search": "A neutral's shapes, conformers and spins were searched with the learned potential OrbMol-v2, and then with DFT. Each ion was relaxed in its likely spins, first in def2-SVP, from the neutral's structure, from forms that the potential proposed and, with up to 8 atoms, from stretched and bent ones. It's the lowest form that any start reached, even if its bonds changed. Other isomers weren't searched for, and may lie lower.", "energies": "Differences of single points on those structures, with all electrons and scalar relativity (X2C), in x2c-TZVPPall with diffuse s, p and d functions (on H, x2c-TZVPall with a diffuse s). Each electronic state is the lowest found in ωB97X-D3(BJ), and the other methods start from it. Open shells are unrestricted, and so is a singlet where that was found to lower it. The main method is ωB97M-V, whose VV10 term is added after convergence, and B2GP-PLYP is a double hybrid. Each species has the spin that is lowest in ωB97M-V, unless all three other functionals put another lower. PBE0, and r²SCAN more so, tend to spread a hole or an extra electron too widely, which makes such ions too stable. An anion counts only if it holds its electron, in ωB97M-V and at its own structure, since the energy of one that doesn't depends on the basis.", "CCSD(T)": "On BHandHLYP's determinant of the same state, in x2c-QZVPPall with diffuse s to f functions (on H, x2c-TZVPPall with diffuse s and p). The empty orbitals are cut to the natural ones with fillings over about 10⁻⁴, and MP2 adds the rest. The valence is correlated, with the outer core of groups 1 to 12 and the filled d shell of groups 13 and 14. It isn't extrapolated to a complete basis.", "shared_terms": "Every method's value includes the same spin–orbit shift, from two-component X2C with Boettger's screening, in a split-valence basis, with 30% exact and 70% non-collinear Slater exchange, whose spin part is scaled where a transition metal's spin would otherwise change. In tests that scaling itself lowered a state by up to 0.14 eV (2% of an ionisation energy), and which states had it isn't recorded. The shift can also miss much of a degenerate level's lowering, which matters most in small radicals of heavy metals. Adiabatic values and thresholds are for 0 K, with the same unscaled zero-point energies. Vertical ones have none. An affinity is positive where the anion lies below the neutral.", "neutrals_whose_search_was_refined_in_PBE0-D3(BJ)_in_dft": ["OsO"]}, "checks_against_measurements": ["On 24 measured vertical ionisation energies of transition metals' compounds (d⁰ and d¹⁰ halides and oxides, metallocenes and two carbonyls), ωB97M-V is off by a mean of 0.22 eV (2.3%), which passes the limit of 5% that was set beforehand, as do its trends. Its mean signed error is -0.7%, and its largest is 0.64 eV. Its differences between related molecules are 32% off, and 27 of the 30 that are clearly not zero have the right sign. The other methods' mean errors are PBE0-D3(BJ) 3.5% on 24, r²SCAN-D4 4.2% on 24, B2GP-PLYP-D3(BJ) 4.2% on 24, CCSD(T) 1.6% on 16.", "On 23 measured adiabatic ionisation energies of transition metals' compounds (small oxides, carbonyls, Cp compounds and three monofluorides), ωB97M-V is off by a mean of 0.22 eV (2.9%), which passes the limit of 5% that was set beforehand, as do its trends. It had no case like this one, so this counts as unchecked.", "On 36 measured adiabatic electron affinities of transition metals' compounds (mostly oxides and carbonyls, with only two halides), ωB97M-V is off by a mean of 0.20 eV (9.8%), which passes the limit of 12% that was set beforehand, as do its trends. It had no case like this one, so this counts as unchecked.", "On 14 measured vertical detachment energies (two thirds of them of metal halides' closed-shell anions), ωB97M-V is off by a mean of 0.13 eV (2.7%), but that is too few to judge. It gave no value for 1 more. Its mean signed error is -2.0%, and its largest is 0.22 eV. Its differences between related molecules are 17% off, and 5 of the 5 that are clearly not zero have the right sign. The other methods' mean errors are PBE0-D3(BJ) 11.1% on 14, r²SCAN-D4 15.0% on 14, B2GP-PLYP-D3(BJ) 5.4% on 14, CCSD(T) 1.2% on 14.", "On 16 measured thresholds of dissociative ionisation (of halomethanes, three hydrides and three carbonyls), ωB97M-V is off by a mean of 0.25 eV (2.1%), which passes the limit of 3% that was set beforehand, as do its trends. It had no case like this one, so this counts as unchecked.", "Vertical affinities and the other thresholds have no check of their own."], "check_of_the_search": "120 of these molecules, of up to 25 atoms, were drawn at random and calculated again from other starts, with twice the search. Of 63 main-group ones, 59 kept their ionisation energies and adiabatic affinity within 0.05 eV (about 0.5% of an ionisation energy), and in 1 a value changed by over 0.2 eV or only one search found the ion. Of 57 with a transition metal, 54 kept their ionisation energies and adiabatic affinity within 0.05 eV (about 0.5% of an ionisation energy), and in none a value changed by over 0.2 eV or only one search found the ion.", "check_in_a_second_code": "Psi4 1.11 repeated ωB97M-V's single points for 56 small molecules drawn at random, from its own first guess and with no search for the electronic state. Of 99 adiabatic ionisation energies and affinities, 88 agree within 0.02 eV (about 0.2% of an ionisation energy, or 1% of an affinity), and 9 differ by over 0.1 eV. In 8 of those Psi4's total energies are the higher, as they would be if it stopped in a higher state. The median difference is 0.3 meV. ", "doubts": ["Some of these results are doubtful; see the notes after them."], "ionisation": {"vertical_ionisation_energy": {"eV": {"ωB97M-V": 9.01, "PBE0-D3(BJ)": 9.11, "r²SCAN-D4": 9.16, "B2GP-PLYP-D3(BJ)": 9.15, "CCSD(T)": 9.09}, "agreement": "They agree on its sign, and span 0.15 eV (2% of ωB97M-V's)."}, "adiabatic_ionisation_energy": {"eV": {"ωB97M-V": 8.88, "PBE0-D3(BJ)": 8.65, "r²SCAN-D4": 8.79, "B2GP-PLYP-D3(BJ)": 8.86, "CCSD(T)": 8.84}, "agreement": "They agree on its sign, and span 0.23 eV (3% of ωB97M-V's).", "of_which_eV": {"zero-point": -0.01}}, "the_ion's_relaxation_from_the_neutral's_structure_in_ωB97M-V_eV": -0.12, "the_orbital_that_is_emptied_in_ωB97M-V": {"percent_on": {"Os 6s": 66, "Os 5d": 26, "O 2p": 5}, "rms_radius_Å": 1.6, "note": "One of the two states is a broken-symmetry singlet, which can make this orbital too local.", "without_that_electron_it_is_a": "doublet"}}, "attachment": {"vertical_electron_affinity": {"eV": {"ωB97M-V": 1.51, "PBE0-D3(BJ)": 1.53, "r²SCAN-D4": 1.52, "B2GP-PLYP-D3(BJ)": 1.44, "CCSD(T)": 1.49}, "agreement": "They agree on its sign, and span 0.09 eV (6% of ωB97M-V's)."}, "adiabatic_electron_affinity": {"eV": {"ωB97M-V": 2.05, "PBE0-D3(BJ)": 2.04, "r²SCAN-D4": 2.05, "B2GP-PLYP-D3(BJ)": 1.98, "CCSD(T)": 1.98}, "agreement": "They agree on its sign, and span 0.07 eV (3% of ωB97M-V's).", "of_which_eV": {"zero-point": 0.01}}, "anion's_vertical_detachment_energy": {"eV": {"ωB97M-V": 2.12, "PBE0-D3(BJ)": 1.97, "r²SCAN-D4": 2.05, "B2GP-PLYP-D3(BJ)": 2.07, "CCSD(T)": 2.18}, "agreement": "They agree on its sign, and span 0.21 eV (10% of ωB97M-V's).", "of_which_eV": {"spin–orbit": 0.05}}, "the_ion's_relaxation_from_the_neutral's_structure_in_ωB97M-V_eV": -0.53, "the_extra_electron's_orbital_in_the_relaxed_anion_in_ωB97M-V": {"percent_on": {"Os 6s": 79, "Os 5d": 15, "beyond the free atoms' filled and partly filled shells": 4}, "rms_radius_Å": 1.9, "without_that_electron_it_is_a": "quintet"}}, "breaking": {"a_threshold_is": "The least energy that an electron has to bring, for two parts at rest in their lowest forms. An ion can appear later than that, since no barrier or rate of breaking is calculated, and attachment happens only at the molecule's resonances, which aren't calculated either. A negative threshold means that the step gives out energy. To break a bond into neutrals or an ion pair, an electron usually has to excite the molecule first, which can take several eV more than the energy given. Only the breaks that are listed were calculated, and another, such as one within a ligand or the loss of H2 or HX, may need less.", "breaks": [{"parts": [{"species": "Os", "name": "osmium atom", "spins": {"Os": "quintet", "Os⁺": "sextet", "Os⁻": "quartet"}, "in_ωB97M-V_eV": {"adiabatic ionisation energy": 8.54, "adiabatic electron affinity": 0.75}}, {"species": "O", "name": "oxygen atom", "spins": {"O": "triplet", "O⁺": "quartet", "O⁻": "doublet"}, "in_ωB97M-V_eV": {"adiabatic ionisation energy": 13.79, "adiabatic electron affinity": 1.47}}], "thresholds": [{"bond dissociation energy at 0 K": "OsO → Os + O", "eV": {"ωB97M-V": 4.74, "PBE0-D3(BJ)": 5.01, "r²SCAN-D4": 5.59, "B2GP-PLYP-D3(BJ)": 5.13, "CCSD(T)": 4.98}, "agreement": "They agree on its sign, and span 0.85 eV (18% of ωB97M-V's).", "of_which_eV": {"zero-point": -0.07}}, {"dissociative ionisation": "e⁻ + OsO → Os⁺ + O + 2 e⁻", "eV": {"ωB97M-V": 13.25, "PBE0-D3(BJ)": 13.17, "r²SCAN-D4": 13.8, "B2GP-PLYP-D3(BJ)": 13.5, "CCSD(T)": 13.29}, "agreement": "They agree on its sign, and span 0.63 eV (5% of ωB97M-V's).", "of_which_eV": {"zero-point": -0.07}, "dissociation_energy_of_OsO⁺_into_these_in_ωB97M-V_eV": 4.32}, {"dissociative ionisation": "e⁻ + OsO → Os + O⁺ + 2 e⁻", "eV": {"ωB97M-V": 18.52, "PBE0-D3(BJ)": 18.84, "r²SCAN-D4": 19.28, "B2GP-PLYP-D3(BJ)": 18.77, "CCSD(T)": 18.48}, "agreement": "They agree on its sign, and span 0.80 eV (4% of ωB97M-V's).", "of_which_eV": {"zero-point": -0.07}, "dissociation_energy_of_OsO⁺_into_these_in_ωB97M-V_eV": 9.57}, {"dissociative attachment": "e⁻ + OsO → Os⁻ + O", "eV": {"ωB97M-V": 4.04, "PBE0-D3(BJ)": 4.03, "r²SCAN-D4": 4.47, "B2GP-PLYP-D3(BJ)": 4.28, "CCSD(T)": 4.11}, "agreement": "They agree on its sign, and span 0.44 eV (11% of ωB97M-V's).", "of_which_eV": {"zero-point": -0.07}, "dissociation_energy_of_OsO⁻_into_these_in_ωB97M-V_eV": 6.07}, {"dissociative attachment": "e⁻ + OsO → Os + O⁻", "eV": {"ωB97M-V": 3.27, "PBE0-D3(BJ)": 3.64, "r²SCAN-D4": 4.11, "B2GP-PLYP-D3(BJ)": 3.75, "CCSD(T)": 3.59}, "agreement": "They agree on its sign, and span 0.84 eV (26% of ωB97M-V's).", "of_which_eV": {"zero-point": -0.07}, "dissociation_energy_of_OsO⁻_into_these_in_ωB97M-V_eV": 5.34}, {"ion pair": "e⁻ + OsO → Os⁺ + O⁻ + e⁻", "eV": {"ωB97M-V": 11.78, "PBE0-D3(BJ)": 11.8, "r²SCAN-D4": 12.31, "B2GP-PLYP-D3(BJ)": 12.12, "CCSD(T)": 11.9}, "agreement": "They agree on its sign, and span 0.53 eV (4% of ωB97M-V's).", "of_which_eV": {"zero-point": -0.07}}]}], "notes": ["In ωB97M-V the lowest dissociative ionisation here is e⁻ + OsO → Os⁺ + O + 2 e⁻, at 13.25 eV. It's the lowest in the other methods too.", "In ωB97M-V the lowest dissociative attachment here is e⁻ + OsO → Os + O⁻, at 3.27 eV. It's the lowest in the other methods too."]}, "structures": [{"species": "OsO", "spin": "singlet", "⟨S²⟩_in_ωB97M-V": 1.02, "spins_relaxed": ["singlet", "triplet", "quintet"], "electronic_energies_of_other_low_spins_over_this_one_eV": {"triplet": {"ωB97M-V": 0.0, "PBE0-D3(BJ)": 0.03, "r²SCAN-D4": 0.08, "B2GP-PLYP-D3(BJ)": -0.03}, "quintet": {"ωB97M-V": 0.01, "PBE0-D3(BJ)": -0.13, "r²SCAN-D4": -0.05, "B2GP-PLYP-D3(BJ)": 0.04}}, "in_ωB97X-D3(BJ)": {"parts": [{"part": "Os", "count": 1, "Hirshfeld_charge_e": 0.17, "Hirshfeld_spin": 0.0}, {"part": "O", "count": 1, "distances_Å": {"Os–O": 1.624}, "Hirshfeld_charge_e": -0.17, "Hirshfeld_spin": 0.0}], "zero_point_energy_eV": 0.066, "harmonic_wavenumbers_cm⁻¹": "1059", "atoms_Å": "Os 0.000 0.000 0.000; O 0.395 0.487 1.498"}}, {"species": "OsO⁺", "spin": "sextet", "⟨S²⟩_in_ωB97M-V": 8.76, "spins_relaxed": ["doublet", "quartet", "sextet"], "electronic_energies_of_other_low_spins_over_this_one_eV": {"quartet": {"ωB97M-V": -0.01, "PBE0-D3(BJ)": 0.17, "r²SCAN-D4": 0.12, "B2GP-PLYP-D3(BJ)": 0.34}, "doublet": {"ωB97M-V": 0.08, "PBE0-D3(BJ)": 0.45, "r²SCAN-D4": 0.41, "B2GP-PLYP-D3(BJ)": 0.32, "note": "This is a mixture of spins (⟨S²⟩ is 0.96 in ωB97M-V), so the pure doublet's gap may differ much."}}, "starts_relaxed": {"by DFT": 12}, "in_ωB97X-D3(BJ)": {"parts": [{"part": "Os", "count": 1, "Hirshfeld_charge_e": 1.11, "Hirshfeld_spin": 4.1}, {"part": "O", "count": 1, "distances_Å": {"Os–O": 1.714}, "Hirshfeld_charge_e": -0.11, "Hirshfeld_spin": 0.9}], "zero_point_energy_eV": 0.06, "harmonic_wavenumbers_cm⁻¹": "969", "atoms_Å": "Os 0.000 0.000 0.000; O 0.317 0.539 1.595"}}, {"species": "OsO⁻", "spin": "quartet", "⟨S²⟩_in_ωB97M-V": 3.77, "spins_relaxed": ["doublet", "quartet", "sextet"], "electronic_energies_of_other_low_spins_over_this_one_eV": {"doublet": {"ωB97M-V": 0.47, "PBE0-D3(BJ)": 0.43, "r²SCAN-D4": 0.4, "B2GP-PLYP-D3(BJ)": 0.51, "note": "This is a mixture of spins (⟨S²⟩ is 1.45 in ωB97M-V), so the pure doublet's gap may differ much."}}, "starts_relaxed": {"by DFT": 9}, "in_ωB97X-D3(BJ)": {"parts": [{"part": "Os", "count": 1, "Hirshfeld_charge_e": -0.54, "Hirshfeld_spin": 2.62}, {"part": "O", "count": 1, "distances_Å": {"Os–O": 1.721}, "Hirshfeld_charge_e": -0.46, "Hirshfeld_spin": 0.39}], "zero_point_energy_eV": 0.059, "harmonic_wavenumbers_cm⁻¹": "951", "atoms_Å": "Os 0.000 0.000 0.000; O 0.412 0.561 1.574"}}], "notes_on_the_results": {"doubts": ["CCSD(T) is unsure, since its triples move it by 1.04 eV for e⁻ + OsO → Os⁺ + O + 2 e⁻ (and over 0.6 eV for 5 more thresholds).", "The methods disagree on the spin of OsO: the triplet is lower in B2GP-PLYP-D3(BJ), by up to 0.03 eV. The relaxed OsO is taken as the singlet in every method.", "The methods disagree on the spin of OsO: the quintet is lower in PBE0-D3(BJ) and r²SCAN-D4, by up to 0.13 eV. The relaxed OsO is taken as the singlet in every method.", "In ωB97M-V, OsO is a mixture of spins (⟨S²⟩ is 1.02, against 0.00 for a pure singlet), and no energy is corrected for that.", "The run of OsO with spin–orbit coupling didn't converge in its own spin, so its values lack that shift.", "The quartet of OsO⁺ lies too close to its sextet to be sure of its spin.", "The doublet of OsO⁺ lies too close to its sextet to be sure of its spin.", "In ωB97M-V, OsO⁺ at the neutral's structure is a mixture of spins (⟨S²⟩ is 1.22, against 0.75 for a pure doublet), and no energy is corrected for that.", "The run of OsO⁺ at the neutral's structure with spin–orbit coupling didn't converge in its own spin, so its values lack that shift.", "In ωB97M-V, OsO⁻ at the neutral's structure is a mixture of spins (⟨S²⟩ is 1.28, against 0.75 for a pure doublet), and no energy is corrected for that.", "In PBE0-D3(BJ) the adiabatic affinity is above the vertical detachment energy, by up to 0.12 eV in electronic energy, which a method's own lowest structures and states couldn't give. These are single points on ωB97X-D3(BJ)'s, so at least one of the two values is poor there."]}, "run_times": ["ωB97X-D3(BJ) relaxations of a neutral species, with its vibrations, and its single points in four functionals and with spin–orbit coupling, and its ions at that structure, its Hartree–Fock orbitals and its dipole in small fields, in PySCF, 3 runs (1 to 2 atoms): 36 to 477 s each on 4 vCPUs (AMD EPYC).", "CCSD(T) in a quadruple-zeta basis, in PySCF, 3 runs (2 atoms): 93 to 345 s each on 8 vCPUs (AMD EPYC).", "ωB97X-D3(BJ) relaxations of a cation, with its vibrations, and its single points in four functionals and with spin–orbit coupling, in PySCF, 3 runs (1 to 2 atoms): 7 to 185 s each on 4 vCPUs (AMD EPYC).", "ωB97X-D3(BJ) relaxations of an anion, with its vibrations, and its single points in four functionals and with spin–orbit coupling, in PySCF, 3 runs (1 to 2 atoms): 10 to 381 s each on 4 vCPUs (AMD EPYC).", "CCSD(T) in a quadruple-zeta basis, in PySCF, 6 runs (1 atoms): 5 to 84 s each on 4 vCPUs (AMD EPYC).", "a repeat of two charges' ωB97M-V single points, for the orbital between them, in PySCF, 2 runs (2 atoms): 37 to 56 s each on 4 vCPUs (AMD EPYC)."]}